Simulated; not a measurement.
{"step": "CH3CH2OH* + N(CH3)2* → HN(CH3)2* + CH3CH2O*", "face": "Mo(110)", "about": "Part of a network of reactions for the thermal atomic layer deposition of Mo on itself. The slab was cut from the crystal at rev-vdW-DF2's lattice (a = 3.149 Å), and is 6.7 Å thick, with its lowest 50% of atoms held. In rev-vdW-DF2's tests of this slab with Cl, CO and an adatom, a finer k-mesh than the energies' moved an energy of adsorption by up to 0.03 eV (1.5%), a wider cell (where the site was the same) by 0.02 eV (0.8%), and more held layers by 0.02 eV (0.9%), where the percentages are of those energies' mean size. ", "method": "Plane-wave PAW DFT in our DFT code. rev-vdW-DF2 made the structures and vibrations, from starts that learned potentials proposed, and r²SCAN+rVV10, optB88-vdW and RPBE are single points on those structures. optB88-vdW is close kin to rev-vdW-DF2, so their agreement shows little, and RPBE has no dispersion, so it binds large fragments too weakly. A star marks what is adsorbed. Each fragment is alone in its cell on a clean face, where a film that grows is crowded and rough. Energies are electronic, with no zero-point energy unless they say so. The slab is Mo64, with its lowest 32 atoms held, in a cell of 1.12 nm² by 25 Å, with a dipole correction. Its k-mesh is 2×2 shifted for structures and 3×3 for energies, which are extrapolated from a Gaussian smearing of 0.2 eV. Each energy had a search for lower electronic states. rev-vdW-DF2's also tested for a magnet, and the other methods have spin only where it found one. Wavenumbers are with the slab held still, so by the reduced mass the stretch of a bond to one of its atoms is too low, by up to about half where that atom is much the lighter. Reactants and products are each at their lowest found, and apart, from runs that aren't among those timed here. Atoms count as bonded within 1.22 times the sum of their covalent radii plus 0.1 Å, and hollows of different stacking aren't told apart.", "search": "The learned potential PET-MAD began 18 scans and 40 guesses with the bonds half made, and refined the lowest, which it also tried at 24 other places. Another learned potential climbed from 32 copies of the lowest tops. DFT tried 4 of the lowest paths, and a lower one may exist. Moves between sites and conformers are taken to be faster than the step. One calculator jumped between all these structures, which is the likely cause of any warning on its trajectory's energy.", "known_errors": ["Against 15 barriers of small molecules on Ru, Rh, Ir and NiAl, derived from measurements (three are those of functionals that match molecular beams, one of them RPBE), the mean absolute error was 0.41 eV (46% of the mean size) in rev-vdW-DF2, 0.50 (55%) in r²SCAN+rVV10, 0.35 (39%) in optB88-vdW and 0.16 (18%) in RPBE. On average rev-vdW-DF2 put the 7 from the gas 0.56 eV (77%) too low, the 5 splittings on the surface 0.29 eV (31%) too low and the 3 recombinations 0.28 eV (22%) too high. In rev-vdW-DF2, 29 differences between them of over 0.2 eV (0.87 on average) were 58% off, and 86% had the right sign. So rev-vdW-DF2 missed our pass mark (0.2 eV and 25%, with differences under 50% off and 85% right in sign). RPBE met it. Trends between faces are barely tested. No measured case had a halogen, a precursor or a large ligand, or was on Mo or a silicide.", "A random 162 steps were searched again on PET-MAD alone, about three times as hard and from another seed. In rev-vdW-DF2 its top was over 0.1 eV lower (about 14% of a typical barrier) in 24, and that much higher in 11. Only 10 of the lower ones were converged saddles that lead to the products, and those were at most 0.5 eV lower.", "As a test of the program alone, VASP made r²SCAN+rVV10 single points on the same structures for 1099 steps of smaller fragments without spin. Its barriers differed from our DFT code's by a mean 0.004 eV (0.6% of their mean size), and by at most 0.03."], "outcome": "The top is a saddle that was converged on DFT's forces, with a negative curvature along its mode. DFT relaxations from its two sides gave the structures before and after it. Those could stop at 0.05 eV/Å, so either may be a shelf and no true minimum.", "top_above_the_reactants_eV": {"rev-vdW-DF2": 0.44, "r²SCAN+rVV10": 0.47, "optB88-vdW": 0.41, "RPBE": 0.44, "range": "0.06 eV, 14% of their mean size (0.06 eV without RPBE)"}, "reaction_energy_eV": {"rev-vdW-DF2": -0.86, "r²SCAN+rVV10": -0.9, "optB88-vdW": -0.91, "RPBE": -0.93, "range": "0.07 eV, 8% of their mean size (0.05 eV without RPBE)", "signs": "agree"}, "rates": {"about": "By transition-state theory, at kT/h over the highest in free energy of the top and the two sides, with no tunnelling, diffusion or count of equivalent paths. Where two fragments meet, a constant is per site, and is to be multiplied by both coverages. The adsorbate's atoms vibrate harmonically on a rigid slab, with imaginary modes and those under 50 cm⁻¹ raised to that, which understates the entropy of what is loosely bound.", "°C": [200, 300, 400], "forward": {"rev-vdW-DF2_zero_point_change_to_the_top_eV": 0.0, "rev-vdW-DF2_prefactor_over_the_top_at_300_°C_per_s": "3.5e+12", "log10_rate_constant_per_s": {"rev-vdW-DF2": [7.9, 8.7, 9.3], "r²SCAN+rVV10": [7.6, 8.5, 9.1], "optB88-vdW": [8.2, 8.9, 9.5], "RPBE": [7.9, 8.7, 9.3], "range": [0.6, 0.4, 0.4], "range_without_RPBE": [0.6, 0.4, 0.4]}}, "backward": {"rev-vdW-DF2_zero_point_change_to_the_top_eV": -0.09, "rev-vdW-DF2_prefactor_over_the_top_at_300_°C_per_s": "2.6e+12", "log10_rate_constant_per_s": {"rev-vdW-DF2": [-0.5, 1.8, 3.4], "r²SCAN+rVV10": [-1.2, 1.2, 2.9], "optB88-vdW": [-0.8, 1.6, 3.2], "RPBE": [-1.3, 1.2, 2.9], "range": [0.8, 0.6, 0.5], "range_without_RPBE": [0.7, 0.6, 0.5]}}}, "in_rev-vdW-DF2": {"apart": {"CH3CH2OH*": "O to 2 Mo", "N(CH3)2*": "N to 2 Mo", "CH3CH2O*": "O to 3 Mo", "HN(CH3)2*": "N to 1 Mo"}, "along_the_path": {"before": {"eV_against_the_top_on_the_structures_mesh": -0.28, "parting_O8–H9_Å": 0.98, "forming_H9–N14_Å": 2.98, "bonded": "O to 2 Mo; N to 2 Mo"}, "top": {"eV_against_the_top_on_the_structures_mesh": 0.0, "parting_O8–H9_Å": 1.0, "forming_H9–N14_Å": 2.03, "bonded": "O to 2 Mo; N to 1 Mo"}, "after": {"eV_against_the_top_on_the_structures_mesh": -1.07, "parting_O8–H9_Å": 1.83, "forming_H9–N14_Å": 1.04, "bonded": "O to 2 Mo; N to 1 Mo"}}, "at_the_top": {"bonds_to_the_slab_Å": {"O8–Mo(s)": [2.35, 2.4], "N14–Mo(s)": [2.12]}, "own_bonds_Å": {"C1–C5": 1.51, "C5–O8": 1.48, "C10–N14": 1.47, "N14–C15": 1.47}, "bader_charge_e": -0.59, "bader_charges_e": {"C1": 0.02, "C5": 0.4, "O8": -1.13, "C10": 0.3, "N14": -1.1, "C15": 0.3}, "work_function_eV": {"clean": 4.84, "with_it": 3.59}, "d_band_centre_of_the_bonded_atoms_when_clean_eV": -0.21, "largest_move_of_a_slab_atom_Å": 0.09, "wavenumbers_cm-1": "120i 48 55 77 101 130 142 159 191 222 222 254 262 318 324 445 489 758 784 809 894 977 1001 1049 1061 1090 1098 1104 1173 1231 1294 1333 1352 1363 1375 1401 1416 1422 1425 1430 1441 1444 2732 2842 2849 2909 2920 2929 2941 2945 2983 3006 3011 3076", "structure_Å": "C1 0.00 0.00 3.91; H2 0.62 0.18 4.80; H3 -0.95 -0.45 4.23; H4 0.52 -0.72 3.26; C5 -0.22 1.31 3.19; H6 -0.76 2.05 3.79; H7 0.72 1.74 2.82; O8 -1.03 1.10 1.97; H9 -1.92 0.68 2.18; C10 -4.09 -1.03 2.97; H11 -5.13 -1.03 3.36; H12 -3.40 -0.98 3.84; H13 -3.91 -1.99 2.46; N14 -3.85 0.09 2.05; C15 -4.14 1.33 2.77; H16 -3.61 1.36 3.75; H17 -5.22 1.47 2.97; H18 -3.78 2.24 2.21; Mo(s) -0.34 -0.09 0.05; Mo(s) -1.31 2.50 0.04; Mo(s) -3.16 -0.13 0.06"}}, "run_times": ["a search for a fragment's poses with the learned potential PET-MAD (73 atoms): 307 s on 16 vCPUs (AMD EPYC).", "a search for a step's saddles with the learned potential PET-MAD (82 atoms): 1,495 s on 16 vCPUs (AMD EPYC).", "rev-vdW-DF2 search for a saddle and its ends in our DFT code, with the learned potential PET-MAD choosing the steps, 2 runs (82 atoms): 911 to 1,315 s each on 16 vCPUs (AMD EPYC, Intel Xeon).", "rev-vdW-DF2 relaxation of a slab in our DFT code (64 atoms): 29 s on 16 vCPUs (AMD EPYC).", "rev-vdW-DF2 single point on a slab in our DFT code, with a search for lower electronic states, 3 runs (64 to 82 atoms): 20 to 371 s each on 16 vCPUs (AMD EPYC).", "r²SCAN+rVV10 single point on a slab in our DFT code, with a search for lower electronic states, 2 runs (64 to 82 atoms): 166 to 193 s each on 16 vCPUs (AMD EPYC).", "optB88-vdW single point on a slab in our DFT code, with a search for lower electronic states, 2 runs (64 to 82 atoms): 41 to 60 s each on 16 vCPUs (AMD EPYC).", "RPBE single point on a slab in our DFT code, with a search for lower electronic states, 2 runs (64 to 82 atoms): 45 to 63 s each on 16 vCPUs (AMD EPYC).", "searches for saddles and their ends with a learned potential, and not DFT (82 atoms): 30 s on one shared H100.", "rev-vdW-DF2 force constants of an adsorbate by finite differences in our DFT code, 3 runs (82 atoms): 569 to 759 s each on 16 vCPUs (AMD EPYC)."]}